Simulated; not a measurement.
{"formula": "BaCaO2", "space_group": "Pnma", "property": "point defect", "of": {"defect": "La on Ba's site"}, "method": {"name": "DD-RSH-CAM supercell at one k-point, with the atoms held where r²SCAN left them after a search in PBEsol, and corrected for its size", "program": "VASP 6.6.1, with our DFT code for the band gap and the permittivities, and pydefect 0.10.1 for the correction", "known_error": "Seventeen donors' levels were 0.19 eV from measured ones on average, but the six deeper than 0.1 eV were 0.4 off and the worst 1.7."}, "notes": ["Charges from +1 to −1 were calculated, in a supercell of 64 atoms whose images lie 9.7 Å apart. There, at one mean-value k-point, away from Γ, VASP relaxed ten defect structures with PBEsol, and then, with r²SCAN, the best at each charge that the defect held. A relaxation stops, often at its first step in the second functional, once it is predicted to gain under 4 meV more in the first or 8 meV in the second, and that gain is counted. One that runs out of steps may have up to 50 meV left. The size correction (after Kumagai and Oba) uses a static permittivity of 15.0 to 18.8 by axis.", "The remaining notes are on the crystal's structure and ground state.", "The gap in r²SCAN is typically 20 to 30% too narrow, by our tests."], "caution": "Some of these results are doubtful; see the notes after them.", "structure": {"cell": {"a": 6.256, "b": 3.713, "c": 12.127}, "sites": [["Ba", "4c", 0.0896, 0.25, 0.1421], ["Ca", "4c", 0.413, 0.25, 0.8926], ["O", "4c", 0.1561, 0.25, 0.752], ["O", "4c", 0.2158, 0.25, 0.4817]], "relaxed_in": "r²SCAN", "starting_structure": "a calculated one from the Materials Project"}, "values": {"stable_charges": null, "transition_levels": null}, "ground_state": {"method": "r²SCAN", "program": "our DFT code", "energy_above_hull_meV_per_atom": 59, "magnetic_order": "none"}, "notes_on_the_results": {"notes": ["VASP then ran DD-RSH-CAM on two of the defect's structures and on the perfect cell, with the atoms held. Those are the states that were stable in r²SCAN or might become so, with any other spin that lay lowest in PBEsol but that neither of the two could hold, and the hybrid hasn't tested any other charge. The valence-band top is the perfect cell's highest level, moved by r²SCAN's step from its k-point to the true top, and the gap of 5.7 eV is DD-RSH-CAM's by our DFT code. DD-RSH-CAM's share of exact exchange falls from 100% at short range to 26% at long range, which is the inverse of the crystal's electronic permittivity, and is half way between at 0.4 Å.", "Its levels in DD-RSH-CAM aren't settled, since at a charge of 0 a carrier has a wide orbital, which in so small a cell gains up to 0.4 eV too much by exchange with itself.", "Counting from the valence-band top, the study from r²SCAN's energies, in HSE06's gap of 4.3 eV, has (+1/0) at 4.10 eV. That puts (+1/0) 0.17 eV below HSE06's conduction-band bottom. That study's energy at a charge of 0 isn't plain r²SCAN's, whose self-interaction tends to spread a carrier. The trapped electron's energy is taken from its orbital, as calculated in the same structure without that carrier. Not all of that study's levels are settled.", "These further numbers aren't settled. By DD-RSH-CAM's own states, at +1 and 0, (+1/0) lies 0.41 eV below the conduction-band bottom. The energy of so spread an electron depends on the cell. At its one k-point, the perfect crystal's lowest empty level lies 0.36 eV above the conduction-band bottom, and the electron gains up to 0.45 eV by exchange with itself."]}, "run_times": {"this_property": ["Our DFT code, r²SCAN DFPT permittivity and Born charges with their ground state (16 atoms, 30 k-points, further k-points of its own for the field's response): 13 s on 16 vCPUs (AMD EPYC).", "Our DFT code, RPA@r²SCAN dielectric matrix at one q-point with its ground state (16 atoms, 4 k-points, 1,175 empty bands, 150 eV screening cutoff): 52 s on 16 vCPUs (AMD EPYC).", "Our DFT code, DD-RSH-CAM single point (16 atoms, 30 k-points): 51 s on 16 vCPUs (AMD EPYC).", "Our DFT code, DD-RSH-CAM's screened stand-in single point with band energies (16 atoms, 30 k-points, bands at 1 k-point): 92 s on 16 vCPUs (AMD EPYC).", "Our DFT code, r²SCAN single point (16 atoms, 30 k-points): 11 s on 4 vCPUs (AMD EPYC).", "Our DFT code, HSE06 single point with band energies (16 atoms, 30 k-points, bands at 1 k-point): 40 s on 16 vCPUs (AMD EPYC).", "Our DFT code, r²SCAN single point with band energies (16 atoms, 64 k-points, bands at 4 k-points): 14 s on 4 vCPUs (AMD EPYC).", "Our DFT code, r²SCAN DFPT Γ-point phonons, permittivity and Born charges with their ground state (16 atoms, 30 k-points, further k-points of its own for the field's response): 34 s on 16 vCPUs (AMD EPYC).", "pydefect, finite-size charge corrections, 17 runs: 2 to 4 s each on 4 vCPUs, summing to 43 s.", "Its runs, timed or not, include those on the perfect crystal, and the semilocal search for the defect's structures."]}}